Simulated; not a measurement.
{"formula": "LaTaAsO", "space_group": "P4/nmm", "property": "band gap", "method": {"name": "HSE06, without phonons or spin–orbit coupling", "program": "dft", "known_error": "In our tests HSE06 left no gap in two magnets that are measured to have one of about 1 eV or more."}, "notes": ["The calculation keeps the crystal's symmetry, so it could miss a gap that needs orbitals or charges to order, or atoms to pair.", "An atomic sphere holds only a third to three quarters of a 4d or 5d ion's spin."], "caution": "The crystal's structure or ground state is in some doubt; see the notes after the results.", "values": {"band_gap_eV": 0.0, "sizes_of_the_largest_moments_within_atomic_spheres_μB": {"Ta": 0.11}}, "structure": {"origin_choice": 2, "cell": {"a": 4.038, "c": 9.558}, "sites": [["La", "2c", 0.25, 0.25, 0.3702], ["Ta", "2a", 0.75, 0.25, 0], ["As", "2c", 0.25, 0.25, 0.8164], ["O", "2b", 0.75, 0.25, 0.5]], "relaxed_in": "r²SCAN", "starting_structure": "a calculated one from the Open Quantum Materials Database"}, "ground_state": {"method": "r²SCAN", "program": "dft", "energy_above_hull_meV_per_atom": 52, "band_gap_eV": 0.0, "band_gap_with_spin_orbit_eV": 0.0, "magnetic_order": "ferromagnetic", "kind_of_order_is_decided_in_this_method": false}, "notes_on_the_results": {"notes": ["Neither spin has a gap at the Fermi level in HSE06.", "The remaining notes are on the crystal's structure and ground state.", "The magnetic order is undecided, since the lowest states are too close to rank with confidence. DFT often gives a metal weak moments that the real one lacks, so this one's may not be real."]}, "run_times": {"this_property": ["HSE06 single point with band energies, 2 runs (8 atoms, 147 k-points, bands at 10 k-points, spin-polarised): 43 to 51 s each on 16 vCPUs (AMD EPYC).", "PBEsol+U single point, 4 runs (8 atoms, 16 k-points, spin-polarised): 8 to 10 s each on 4 vCPUs (AMD EPYC), summing to 35 s.", "PBEsol+U search for the lowest filling of the orbitals (8 atoms, 16 k-points, spin-polarised, light settings): 15 s on 4 vCPUs (AMD EPYC).", "Together these used 28 vCPU-minutes."]}}